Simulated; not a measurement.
{"material": "amorphous SiO₂/largely crystalline HfO₂ with an oxide layer of 75% Nb and 25% Al", "family": "dipole layers between amorphous silica and largely crystalline hafnia", "design": {"dopant": "Nb", "codopant": "Al", "share": 25}, "added_cations_1e14_per_cm2": {"Al": 1.81, "Nb": 5.44}, "method": "Learned potentials made this structure. NEP89 quenched the two films, and PET-MAD relaxed them, and then, with every mass set to 25 u, melted the middle of the stack at 5000 K, held it at 3200 K for 4.5 ps, cooled it to 1400 K in 9 ps and then to 100 K, and relaxed it. r²SCAN at 500 eV (PAW, Γ point, dipole correction) then relaxed it for up to 12 steps, towards 0.12 eV/Å. Atoms tagged 0 stayed where the potentials put them, and those tagged 2 moved as one body. The undoped stacks' and crystalline oxides' values were calculated beforehand in the DFT code, with the same PAW files. A threshold shift is the vacuum step of a blank, which is the same stack with a layer of HfO₂, less this stack's.", "check_against_measurements": "This method missed its check: for six elements, differences between mean shifts were 0.32 V off, where 0.25 was allowed and predicting no change gives 0.44. That supports a large change's direction, and not its size. The other quantities are unchecked. Measured with Al alone, in other stacks: +40 mV for each 10¹⁴/cm² (Suarez-Segovia et al., IEEE Electron Device Letters), and +0.12 V for 0.56 nm of its oxide (Zheng et al., IEEE Transactions on Electron Devices, 2022). No measured shift was compared for Nb.", "limits": "There is no silicon channel, gate metal or fixed charge, and the layer was put at the interface by hand. The potentials have no explicit long-range electrostatics. PET-MAD's energies favour large dipoles more than r²SCAN's do, so it probably exaggerates differences between layers. The slab's free faces can set its gap. The melt's height is fixed by an assumed volume for each oxide, which the added thickness mostly repeats.", "note": "This is one small glass. Its step scatters from glass to glass by 0.6 to 1.2 V, depending on the layer, so only the mean of many is a prediction. A state's shares are as the DFT code divides it among the atoms, and another division would give other shares.", "zero_of_the_shifts": "The blank only adds HfO₂ to HfO₂, which should shift nothing, yet its vacuum step lies 0.26 ± 0.05 V from that of the stack with no layer, for an unknown cause. So the zero of these shifts is unsure by about that much, and those from the blank were mostly more negative than the measured ones. This layer's mean shift is negative from the blank and positive from the stack with no layer, so the calculation doesn't show which way it moves a threshold.", "threshold_shift_of_all_cells_V": {"mean": -0.023, "standard_error": 0.067, "cells": 127, "mean_from_the_stack_with_no_layer": 0.238}, "r2SCAN": {"vacuum_step_hafnia_less_silica_eV": -0.828, "slab_gap_eV": 3.218, "highest_filled_state_shares": {"O": 0.95, "Si": 0.0, "Hf": 0.05, "Nb": 0.0, "Al": 0.0}, "lowest_empty_state_shares": {"O": 0.34, "Si": 0.03, "Hf": 0.0, "Nb": 0.63, "Al": 0.01}, "threshold_shift_V": -0.862, "largest_force_left_eV_per_angstrom": 0.106, "dopants": {"Al": {"effective_coordination_number": 3.92, "oxygen_bond_angstrom": 1.759, "share_of_its_oxygens_on_Si": 0.38, "share_of_its_oxygens_on_Hf": 0.25}, "Nb": {"effective_coordination_number": 4.28, "oxygen_bond_angstrom": 1.887, "share_of_its_oxygens_on_Si": 0.24, "share_of_its_oxygens_on_Hf": 0.52}}, "Si_O_Si_bridges": 43, "oxygens_on_one_Si": 10, "O_O_bonds": 0}, "structure_from_the_learned_potentials": {"cell_angstrom": [10.5, 10.5, 29.0], "elements": "O O O O O O O O O Si O O Si Si O Si Si Si O O O O O O O Si O O O O O Si O O O O O O O O O O Si Si Si O Si O O O Si O O O Si Si O O Si Si Si O Si O Si Si O O Si O Si Si O Hf O O O O O O O Hf Hf O O O Hf Hf O Hf O O O Hf Hf O Hf O O O Hf O O O O O O Hf O O O O Hf O O Hf O Hf Hf O O O O Hf O Hf O O O O O Hf O Hf Hf O Hf Hf O Hf O Hf O O O O O O Nb Al Nb O O O O O O O Nb O O O Al O Nb O Nb Nb O O", "tags": "10010001001010111010110111011000110111100011001000000010111011111011000022212112122111212112221111111212121121222111112212211211122222122122212211111111111111111111111111", "positions_angstrom": [[8.883, 3.203, 11.494], [7.977, 2.748, 6.631], [0.426, 9.484, 7.213], [2.213, 9.634, 12.315], [2.584, 2.646, 5.504], [4.185, 0.449, 5.965], [9.515, 9.741, 5.027], [1.44, 5.56, 9.532], [2.039, 4.202, 7.53], [7.746, 1.691, 7.827], [3.902, 3.935, 17.818], [6.371, 1.012, 7.37], [2.755, 1.032, 9.175], [0.568, 9.525, 5.587], [5.584, 4.774, 12.748], [5.315, 5.141, 9.484], [1.321, 6.294, 10.968], [9.56, 9.828, 8.001], [6.715, 9.828, 9.897], [1.297, 8.131, 5.09], [8.454, 6.278, 9.817], [2.052, 10.209, 9.81], [8.597, 4.931, 5.39], [8.347, 8.394, 11.478], [7.576, 2.199, 9.363], [5.255, 3.432, 11.903], [0.085, 3.268, 6.002], [7.739, 6.122, 12.322], [5.679, 6.286, 10.626], [8.351, 9.051, 7.246], [9.152, 0.88, 7.831], [5.559, 10.349, 6.623], [2.284, 2.342, 10.046], [10.33, 6.594, 11.45], [2.138, 6.81, 7.265], [4.373, 0.821, 9.33], [9.455, 9.473, 9.555], [0.873, 2.652, 12.593], [2.039, 5.155, 11.917], [9.245, 4.48, 7.973], [2.243, 1.184, 7.656], [7.773, 6.522, 7.341], [8.751, 6.836, 11.287], [2.693, 9.137, 10.851], [9.147, 3.828, 6.465], [1.614, 5.299, 5.207], [5.88, 8.737, 14.22], [8.038, 7.598, 5.004], [1.598, 0.23, 5.254], [6.657, 4.666, 8.6], [1.607, 3.85, 6.011], [4.051, 5.562, 8.523], [10.165, 6.702, 6.37], [6.602, 9.758, 5.483], [7.845, 2.116, 10.97], [1.216, 6.734, 5.93], [9.954, 4.906, 13.632], [5.596, 7.486, 13.145], [5.176, 9.869, 9.399], [2.69, 1.112, 6.086], [6.116, 6.235, 12.239], [2.158, 7.633, 10.743], [8.196, 9.712, 10.576], [4.28, 9.049, 10.49], [1.32, 9.086, 13.551], [8.066, 5.465, 8.521], [4.758, 3.892, 10.398], [6.417, 2.347, 11.756], [8.619, 6.443, 5.968], [5.19, 9.317, 7.855], [2.451, 5.576, 8.278], [8.099, 9.102, 5.634], [5.638, 3.9, 22.179], [4.168, 7.401, 23.566], [2.872, 2.154, 23.941], [8.728, 4.176, 16.251], [5.315, 9.15, 23.992], [0.425, 8.904, 16.758], [1.736, 9.138, 20.391], [8.167, 3.902, 21.989], [7.023, 5.654, 20.437], [6.754, 5.65, 22.47], [1.504, 2.154, 22.466], [6.398, 4.012, 18.441], [6.468, 5.534, 16.092], [2.444, 6.698, 15.711], [1.505, 9.152, 22.464], [0.282, 5.483, 18.736], [0.066, 2.15, 23.993], [0.423, 9.188, 18.804], [2.197, 9.562, 14.851], [2.873, 9.155, 23.939], [2.871, 5.657, 23.94], [4.168, 0.401, 23.569], [7.896, 3.847, 19.731], [10.481, 2.024, 16.714], [3.045, 0.443, 19.888], [1.517, 3.692, 18.117], [1.596, 2.192, 20.317], [4.222, 3.904, 15.397], [5.63, 8.671, 17.734], [2.918, 7.402, 21.982], [9.028, 7.47, 15.25], [5.313, 5.65, 23.991], [4.214, 9.369, 19.539], [8.122, 5.654, 23.945], [0.003, 5.997, 16.813], [0.561, 5.905, 14.828], [0.388, 3.903, 22.18], [7.147, 9.069, 20.301], [0.389, 7.403, 22.179], [0.066, 9.152, 23.992], [9.419, 7.402, 23.572], [9.994, 3.812, 19.619], [3.085, 1.519, 15.861], [2.945, 3.644, 19.686], [9.61, 0.089, 19.303], [8.265, 6.188, 16.664], [4.167, 3.9, 23.57], [8.168, 0.402, 21.987], [7.488, 7.712, 17.902], [8.124, 2.154, 23.946], [8.169, 7.401, 21.987], [0.088, 2.002, 18.676], [1.985, 5.621, 20.104], [6.755, 2.153, 22.471], [4.115, 2.065, 19.74], [1.542, 4.162, 15.162], [6.033, 8.281, 15.763], [2.918, 0.403, 21.983], [5.64, 0.403, 22.179], [9.42, 0.401, 23.57], [0.389, 0.402, 22.175], [1.503, 5.654, 22.466], [3.305, 7.576, 19.865], [5.314, 2.151, 23.996], [6.756, 9.152, 22.469], [7.594, 0.487, 19.523], [5.642, 7.401, 22.178], [9.418, 3.902, 23.573], [8.124, 9.155, 23.944], [8.027, 7.272, 19.83], [2.915, 3.903, 21.985], [0.065, 5.653, 23.994], [3.807, 9.364, 16.752], [8.585, 0.105, 16.051], [7.359, 9.354, 13.798], [6.392, 10.452, 18.099], [5.718, 3.963, 16.733], [3.666, 10.478, 15.307], [2.722, 3.306, 16.275], [8.683, 5.574, 18.591], [1.605, 0.403, 18.456], [4.76, 7.051, 18.702], [3.87, 2.783, 12.528], [1.078, 7.508, 13.655], [10.366, 9.817, 13.7], [8.495, 2.152, 18.399], [8.909, 9.338, 14.833], [6.949, 2.153, 20.42], [4.814, 9.945, 14.137], [2.007, 7.676, 18.326], [9.701, 3.311, 13.029], [8.387, 0.616, 11.342], [2.265, 3.274, 11.686], [6.657, 2.476, 16.125], [8.691, 2.352, 16.064], [2.206, 8.27, 16.495], [8.996, 2.266, 14.246], [10.048, 7.438, 19.489]]}, "structure_after_r2SCAN": {"cell_angstrom": [10.5, 10.5, 29.0], "elements": "O O O O O O O O O Si O O Si Si O Si Si Si O O O O O O O Si O O O O O Si O O O O O O O O O O Si Si Si O Si O O O Si O O O Si Si O O Si Si Si O Si O Si Si O O Si O Si Si O Hf O O O O O O O Hf Hf O O O Hf Hf O Hf O O O Hf Hf O Hf O O O Hf O O O O O O Hf O O O O Hf O O Hf O Hf Hf O O O O Hf O Hf O O O O O Hf O Hf Hf O Hf Hf O Hf O Hf O O O O O O Nb Al Nb O O O O O O O Nb O O O Al O Nb O Nb Nb O O", "tags": "10010001001010111010110111011000110111100011001000000010111011111011000022212112122111212112221111111212121121222111112212211211122222122122212211111111111111111111111111", "positions_angstrom": [[8.96, 3.059, 11.596], [7.977, 2.748, 6.631], [0.426, 9.484, 7.213], [2.428, 9.463, 12.348], [2.584, 2.646, 5.504], [4.185, 0.449, 5.965], [9.515, 9.741, 5.027], [1.431, 5.53, 9.522], [2.039, 4.202, 7.53], [7.746, 1.691, 7.827], [4.406, 3.479, 17.836], [6.371, 1.012, 7.37], [2.773, 0.934, 9.168], [0.568, 9.525, 5.587], [5.66, 4.627, 12.716], [5.312, 5.104, 9.484], [1.378, 6.197, 10.992], [9.56, 9.828, 8.001], [6.769, 9.793, 9.859], [1.297, 8.131, 5.09], [8.539, 6.249, 9.796], [2.124, 10.078, 9.807], [8.597, 4.931, 5.39], [8.359, 8.298, 11.44], [7.633, 2.189, 9.375], [5.304, 3.311, 11.851], [0.085, 3.268, 6.002], [7.851, 5.951, 12.279], [5.724, 6.201, 10.649], [8.351, 9.051, 7.246], [9.152, 0.88, 7.831], [5.559, 10.349, 6.623], [2.287, 2.232, 10.036], [10.398, 6.539, 11.499], [2.138, 6.81, 7.265], [4.394, 0.766, 9.348], [9.491, 9.426, 9.541], [0.976, 2.37, 12.58], [2.066, 4.992, 11.885], [9.245, 4.48, 7.973], [2.243, 1.184, 7.656], [7.773, 6.522, 7.341], [8.822, 6.757, 11.282], [2.799, 9.011, 10.846], [9.147, 3.828, 6.465], [1.614, 5.299, 5.207], [6.276, 8.428, 14.316], [8.038, 7.598, 5.004], [1.598, 0.23, 5.254], [6.657, 4.666, 8.6], [1.607, 3.85, 6.011], [4.051, 5.562, 8.523], [10.165, 6.702, 6.37], [6.602, 9.758, 5.483], [7.916, 2.028, 10.982], [1.216, 6.734, 5.93], [10.222, 4.568, 13.76], [5.791, 7.296, 13.2], [5.223, 9.83, 9.402], [2.69, 1.112, 6.086], [6.226, 6.075, 12.238], [2.265, 7.506, 10.747], [8.232, 9.633, 10.565], [4.375, 8.946, 10.464], [1.692, 8.77, 13.62], [8.066, 5.465, 8.521], [4.791, 3.815, 10.362], [6.463, 2.23, 11.714], [8.619, 6.443, 5.968], [5.19, 9.317, 7.855], [2.451, 5.576, 8.278], [8.099, 9.102, 5.634], [6.245, 3.355, 22.209], [4.775, 6.856, 23.596], [3.48, 1.609, 23.971], [9.159, 3.649, 16.387], [5.922, 8.606, 24.022], [0.906, 8.424, 16.793], [2.291, 8.605, 20.41], [8.774, 3.357, 22.019], [7.592, 5.119, 20.473], [7.362, 5.106, 22.5], [2.111, 1.609, 22.496], [6.922, 3.536, 18.497], [6.947, 5.057, 16.12], [2.914, 6.315, 15.618], [2.112, 8.608, 22.494], [0.809, 4.971, 18.737], [0.673, 1.606, 24.023], [0.953, 8.67, 18.845], [2.668, 9.15, 14.879], [3.48, 8.61, 23.969], [3.478, 5.112, 23.97], [4.775, -0.144, 23.599], [8.445, 3.318, 19.759], [10.956, 1.54, 16.717], [3.585, -0.083, 19.902], [2.042, 3.21, 18.108], [2.149, 1.668, 20.324], [4.719, 3.477, 15.426], [6.098, 8.179, 17.805], [3.525, 6.858, 22.012], [9.499, 6.999, 15.346], [5.92, 5.105, 24.022], [4.727, 8.83, 19.515], [8.729, 5.108, 23.975], [0.504, 5.48, 16.819], [0.985, 5.542, 14.824], [0.995, 3.358, 22.21], [7.709, 8.54, 20.345], [0.996, 6.858, 22.209], [0.673, 8.607, 24.022], [10.026, 6.857, 23.602], [10.542, 3.284, 19.619], [3.472, 1.131, 15.938], [3.489, 3.119, 19.702], [10.15, -0.43, 19.317], [8.728, 5.675, 16.723], [4.774, 3.355, 23.6], [8.775, -0.143, 22.017], [7.947, 7.175, 17.955], [8.731, 1.609, 23.976], [8.776, 6.856, 22.017], [0.62, 1.474, 18.664], [2.526, 5.096, 20.137], [7.362, 1.608, 22.502], [4.647, 1.537, 19.724], [2.027, 3.806, 15.105], [6.441, 7.856, 15.814], [3.525, -0.142, 22.013], [6.247, -0.142, 22.21], [10.028, -0.144, 23.6], [0.996, -0.143, 22.206], [2.11, 5.109, 22.496], [3.804, 7.018, 19.877], [5.922, 1.606, 24.026], [7.363, 8.607, 22.499], [8.14, -0.043, 19.565], [6.249, 6.856, 22.208], [10.025, 3.357, 23.603], [8.731, 8.61, 23.974], [8.571, 6.746, 19.866], [3.522, 3.358, 22.015], [0.672, 5.108, 24.024], [4.262, 8.949, 16.808], [8.999, -0.375, 16.215], [7.805, 8.914, 13.914], [6.914, 9.928, 18.173], [6.208, 3.485, 16.802], [4.09, 10.108, 15.408], [3.18, 2.938, 16.265], [9.231, 5.071, 18.634], [2.133, -0.125, 18.481], [5.272, 6.506, 18.748], [3.946, 2.625, 12.476], [1.458, 7.184, 13.622], [10.739, 9.473, 13.876], [9.018, 1.625, 18.432], [9.326, 8.876, 14.982], [7.509, 1.626, 20.451], [5.309, 9.711, 14.27], [2.521, 7.131, 18.314], [9.838, 3.014, 13.11], [8.43, 0.52, 11.343], [2.313, 3.108, 11.694], [7.082, 1.946, 16.237], [9.12, 1.842, 16.144], [2.695, 7.828, 16.512], [9.288, 1.858, 14.299], [10.582, 6.935, 19.516]]}, "run_times": ["melt and quench of 2 cells with the learned potential PET-MAD, 64 runs (170 atoms): 2,141 to 6,332 s each on 4 vCPUs (AMD EPYC, Intel Xeon).", "r²SCAN relaxation, 128 runs (170 atoms): 119 to 1,205 s each on 16 vCPUs (AMD EPYC, Intel Xeon).", "HSE06 single point, 4 runs (170 atoms): 407 to 812 s each on 16 vCPUs (AMD EPYC)."]}